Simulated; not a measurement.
{"formula": "Gd2ZnTiO6", "space_group": "P2_1/c", "property": "refractive index and optical absorption", "method": {"name": "r²SCAN by independent particles, moved to HSE06's gap, without excitons, local fields, phonons or spin–orbit coupling", "program": "dft", "known_error": "We have no test on magnets, and in our tests on 54 other crystals with direct gaps over 1.2 eV, it missed the refractive index measured below the gap by 3% on average."}, "notes": ["In a magnet one shift for all transitions is crude, and those within an ion's own shell, which colour many such crystals, are missing. r²SCAN misplaces the f levels of Gd, so the transitions from or to them are unreliable.", "The onsets share the error of HSE06's gap. In our tests on 35 oxides of early transition metals to which it gave over 4 eV, HSE06's gap was always wider than the measured one, mostly an edge of absorption, by 1.0 eV on average.", "Coordinates of k are in the reciprocal axes of the conventional cell.", "The remaining notes are on the crystal's structure and ground state.", "In a wide-gap oxide of Ti, V, Nb, Ta, Mo or W, the gap in r²SCAN is typically 0 to 15% below the measured edge of absorption, by our tests.", "r²SCAN can choose the wrong magnetic order, or give one to a crystal that really has none."], "structure": {"cell": {"a": 5.356, "b": 5.66, "c": 9.328, "beta": 124.57}, "sites": [["Gd", "4e", 0.2311, 0.0666, 0.7484], ["Zn", "2a", 0, 0, 0], ["Ti", "2d", 0.5, 0, 0.5], ["O", "4e", 0.1508, 0.1862, 0.4472], ["O", "4e", 0.2581, 0.7074, 0.4414], ["O", "4e", 0.3662, 0.0382, 0.2576]], "relaxed_in": "r²SCAN", "starting_structure": "a calculated one from the Materials Project"}, "values": {"refractive_index_at_long_wavelengths": 2.15, "electronic_permittivity": 4.61, "refractive_index_at_589_nm": 2.2, "refractive_index_at_589_nm_by_polarisation": {"at 16° from c": 2.17, "at 18° from a": 2.21, "along b": 2.22}, "birefringence_at_long_wavelengths": 0.042, "birefringence_at_589_nm": 0.046, "abbe_number": 32, "onset_of_direct_absorption_at_1_per_μm_eV": 4.84, "onset_above_band_gap_eV": 0.05, "onset_of_direct_absorption_at_10_per_μm_eV": 5.03, "direct_absorption_at_589_nm_per_μm": 0, "efficiency_of_an_ideal_solar_cell_0.5_μm_thick_by_direct_absorption_percent": 0.0}, "ground_state": {"method": "r²SCAN", "program": "dft", "energy_above_hull_meV_per_atom": 18, "magnetic_order": "antiferromagnetic"}, "notes_on_the_results": {"notes": ["Every transition is moved up by 1.33 eV, which makes the least direct gap 4.80 eV, as in HSE06. That is also its band gap.", "The transition across r²SCAN's least direct gap, at the zone-boundary point k = (0.5, 0, 0), is weak: its Kane energy 2|p|²/m is 0.49 eV, as a mean over polarisations. That is summed over the 2 transitions within about 0.03 eV of the lowest. The first transition at that point whose mean Kane energy is 1 eV or more lies 2.70 eV higher.", "Some polarisation reaches 1 per μm at 4.81 eV, and at 5.00 eV all of them do, a spread of 0.19 eV. The first polarisation lies nearly perpendicular to the ab plane and the last at 7° from a, 89° apart.", "Up to 12 eV, the mean ε₂, smoothed, has peaks of 3.6 at 5.3 eV, 4.7 at 6.2 eV and 5.9 at 8.8 eV."]}, "run_times": {"this_property": ["HSE06 single point with band energies (20 atoms, 24 k-points, bands at 6 k-points, spin-polarised): 2.1 min on 16 vCPUs (Intel Xeon).", "r²SCAN single point with independent-particle optics, 2 runs (20 atoms, 168 k-points, spin-polarised): 1.7 min (1 k-point for the optics, 88 empty bands) and 20 min (112 empty bands) on 16 vCPUs (AMD EPYC).", "Together these used 6.2 vCPU-hours."]}}